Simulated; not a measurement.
{"material": "amorphous SiO₂/largely crystalline HfO₂ with an oxide layer of Lu", "family": "dipole layers between amorphous silica and largely crystalline hafnia", "design": {"dopant": "Lu", "codopant": null, "share": 50}, "added_cations_1e14_per_cm2": {"Lu": 7.26}, "method": "Learned potentials made this structure. NEP89 quenched the two films, and PET-MAD relaxed them, and then, with every mass set to 25 u, melted the middle of the stack at 5000 K, held it at 3200 K for 4.5 ps, cooled it to 1400 K in 9 ps and then to 100 K, and relaxed it. r²SCAN at 500 eV (PAW, Γ point, dipole correction) then relaxed it for up to 12 steps, towards 0.12 eV/Å. Atoms tagged 0 stayed where the potentials put them, and those tagged 2 moved as one body. The undoped stacks' and crystalline oxides' values were calculated beforehand in the DFT code, with the same PAW files. A threshold shift is the vacuum step of a blank, which is the same stack with a layer of HfO₂, less this stack's.", "check_against_measurements": "This method missed its check: for six elements, differences between mean shifts were 0.32 V off, where 0.25 was allowed and predicting no change gives 0.44. That supports a large change's direction, and not its size. The other quantities are unchecked. No measured shift was compared for Lu.", "limits": "There is no silicon channel, gate metal or fixed charge, and the layer was put at the interface by hand. The potentials have no explicit long-range electrostatics. PET-MAD's energies favour large dipoles more than r²SCAN's do, so it probably exaggerates differences between layers. The slab's free faces can set its gap. The melt's height is fixed by an assumed volume for each oxide, which the added thickness mostly repeats.", "note": "This is one small glass. Its step scatters from glass to glass by 0.6 to 1.2 V, depending on the layer, so only the mean of many is a prediction. A state's shares are as the DFT code divides it among the atoms, and another division would give other shares.", "zero_of_the_shifts": "The blank only adds HfO₂ to HfO₂, which should shift nothing, yet its vacuum step lies 0.26 ± 0.05 V from that of the stack with no layer, for an unknown cause. So the zero of these shifts is unsure by about that much, and those from the blank were mostly more negative than the measured ones. This layer's mean shift is negative from the blank and positive from the stack with no layer, so the calculation doesn't show which way it moves a threshold.", "threshold_shift_of_all_cells_V": {"mean": -0.252, "standard_error": 0.076, "cells": 128, "mean_from_the_stack_with_no_layer": 0.013}, "r2SCAN": {"vacuum_step_hafnia_less_silica_eV": -0.166, "slab_gap_eV": 3.644, "highest_filled_state_shares": {"O": 0.94, "Si": 0.0, "Hf": 0.04, "Lu": 0.02}, "lowest_empty_state_shares": {"O": 0.62, "Si": 0.11, "Hf": 0.03, "Lu": 0.23}, "threshold_shift_V": -1.452, "largest_force_left_eV_per_angstrom": 0.052, "dopants": {"Lu": {"effective_coordination_number": 5.14, "oxygen_bond_angstrom": 2.186, "share_of_its_oxygens_on_Si": 0.48, "share_of_its_oxygens_on_Hf": 0.67}}, "Si_O_Si_bridges": 39, "oxygens_on_one_Si": 18, "O_O_bonds": 0}, "structure_from_the_learned_potentials": {"cell_angstrom": [10.5, 10.5, 29.0], "elements": "O O O O O O Si Si O Si Si O Si Si O O O Si O O O O O Si O Si O O O O O O Si O O Si Si Si O Si O O O O Si O O O Si O O Si Si Si O Si O O O Si O Si O O O Si O O O Si O O O Hf O Hf O O Hf O O O O O Hf Hf O O O O O O Hf O Hf O O O O Hf O O O O O O Hf Hf Hf Hf O O Hf O O O Hf Hf O O O Hf O O O Hf Hf Hf O Hf O O O Hf Hf O O Hf O O O O O Hf O O O O Lu Lu O Lu O O Lu Lu O O Lu O O O Lu Lu", "tags": "01001011010111000000111110000110010111011001010100001110001000111111111121122112221212221211211211112221111212112222212221212222212112111211211111111111111111111111", "positions_angstrom": [[6.141, 8.973, 7.296], [0.901, 3.388, 12.83], [9.391, 1.949, 9.056], [10.166, 5.298, 6.25], [0.595, 7.634, 9.826], [6.963, 2.756, 8.408], [8.358, 3.226, 9.221], [10.289, 2.7, 17.018], [1.742, 6.793, 5.478], [3.978, 8.74, 10.465], [8.683, 5.002, 6.856], [8.778, 0.325, 11.088], [0.828, 5.391, 16.545], [6.204, 2.151, 14.223], [5.403, 3.307, 6.451], [3.148, 7.397, 7.655], [1.824, 9.548, 7.979], [3.17, 6.574, 6.25], [3.683, 3.306, 8.428], [4.172, 9.455, 9.045], [4.593, 7.239, 10.341], [5.194, 3.371, 14.52], [8.945, 7.103, 11.138], [3.71, 3.178, 10.038], [2.496, 8.679, 10.969], [0.199, 6.823, 6.0], [8.494, 9.266, 6.572], [4.538, 7.1, 5.522], [6.724, 8.22, 5.001], [4.589, 9.846, 11.641], [4.659, 1.954, 10.604], [7.877, 6.436, 6.634], [0.592, 8.653, 8.566], [2.228, 2.843, 10.639], [10.077, 9.801, 9.049], [9.032, 0.422, 9.485], [0.003, 7.5, 11.321], [9.735, 10.47, 12.325], [7.638, 0.006, 8.81], [7.511, 6.643, 11.699], [7.55, 4.875, 15.876], [3.407, 5.007, 6.502], [8.854, 4.558, 8.429], [10.497, 9.001, 12.142], [5.357, 8.448, 5.939], [0.795, 6.471, 12.253], [4.016, 9.436, 6.281], [3.019, 1.306, 12.536], [8.147, 7.855, 5.79], [7.968, 3.675, 6.17], [6.979, 1.038, 6.463], [7.304, 10.127, 7.284], [4.55, 0.989, 11.892], [5.224, 5.793, 9.92], [5.215, 2.769, 17.522], [4.506, 4.257, 7.417], [0.11, 7.644, 7.402], [5.345, 5.358, 8.331], [6.632, 7.829, 12.276], [3.329, 9.028, 7.729], [9.567, 7.525, 5.022], [6.842, 2.643, 6.798], [8.382, 3.473, 10.807], [0.069, 4.037, 16.106], [7.601, 8.872, 16.717], [5.119, 1.327, 16.768], [4.258, 4.622, 10.599], [7.564, 2.934, 13.789], [7.846, 5.492, 12.875], [1.641, 2.219, 12.036], [10.275, 6.604, 16.631], [6.459, 6.97, 15.024], [10.358, 3.551, 23.998], [3.239, 9.058, 18.756], [1.686, 0.097, 18.478], [10.357, 10.242, 22.472], [5.107, 9.124, 22.185], [5.107, 8.248, 18.442], [10.352, 9.442, 18.758], [5.106, 6.402, 21.986], [5.108, 3.872, 22.176], [6.855, 3.552, 23.995], [3.299, 2.496, 19.689], [8.607, 9.127, 22.179], [5.144, 6.589, 19.805], [6.857, 4.99, 22.466], [10.359, 6.358, 23.937], [10.355, 1.108, 23.949], [8.674, 0.216, 18.27], [1.606, 9.122, 22.18], [1.288, 2.41, 17.687], [2.687, 9.086, 16.721], [1.606, 7.65, 23.569], [1.823, 5.872, 15.324], [1.76, 0.49, 16.424], [8.608, 3.877, 22.183], [3.29, 5.089, 20.236], [3.456, 10.397, 20.294], [8.875, 8.264, 19.141], [8.974, 10.063, 15.687], [5.114, 1.151, 21.988], [8.607, 6.404, 21.983], [3.354, 8.798, 23.999], [10.409, 2.576, 20.124], [5.419, 0.243, 17.954], [6.982, 2.63, 19.653], [8.19, 6.931, 16.169], [1.607, 2.403, 23.574], [6.942, 9.222, 18.732], [5.106, 7.651, 23.572], [1.286, 8.023, 18.903], [6.907, 0.024, 20.292], [10.359, 4.988, 22.466], [3.357, 6.355, 23.941], [1.611, 6.399, 21.983], [10.355, 8.799, 23.996], [3.357, 10.236, 22.471], [8.668, 1.62, 19.788], [6.856, 6.358, 23.94], [6.857, 8.8, 23.998], [8.608, 1.156, 21.988], [1.556, 1.555, 19.918], [1.609, 3.87, 22.179], [10.397, 0.036, 20.394], [3.358, 3.549, 23.996], [3.358, 4.988, 22.466], [8.606, 7.654, 23.568], [5.108, 2.404, 23.57], [3.359, 1.107, 23.94], [8.426, 6.481, 19.929], [1.603, 1.15, 21.991], [6.774, 7.76, 20.186], [3.623, 1.204, 16.164], [6.857, 10.242, 22.473], [6.388, 4.998, 14.296], [1.717, 5.294, 17.928], [0.078, 9.512, 16.758], [8.607, 2.404, 23.575], [7.898, 6.148, 18.015], [10.3, 5.621, 20.265], [6.861, 1.109, 23.948], [10.191, 1.399, 16.025], [3.347, 7.557, 20.092], [1.674, 6.294, 19.86], [6.3, 1.202, 15.573], [8.974, 2.928, 17.931], [9.346, 8.255, 14.93], [0.616, 0.918, 12.02], [1.175, 8.095, 15.494], [5.196, 1.445, 19.863], [6.71, 5.816, 10.528], [6.982, 4.144, 18.035], [1.333, 10.141, 14.633], [2.888, 7.95, 13.772], [3.466, 3.989, 18.264], [5.15, 7.865, 13.703], [6.863, 5.208, 20.304], [5.668, 1.191, 13.011], [9.132, 3.75, 12.654], [4.659, 5.862, 13.421], [5.099, 5.314, 18.244], [9.01, 0.222, 13.707], [2.5, 5.848, 13.336], [2.118, 9.677, 12.752]]}, "structure_after_r2SCAN": {"cell_angstrom": [10.5, 10.5, 29.0], "elements": "O O O O O O Si Si O Si Si O Si Si O O O Si O O O O O Si O Si O O O O O O Si O O Si Si Si O Si O O O O Si O O O Si O O Si Si Si O Si O O O Si O Si O O O Si O O O Si O O O Hf O Hf O O Hf O O O O O Hf Hf O O O O O O Hf O Hf O O O O Hf O O O O O O Hf Hf Hf Hf O O Hf O O O Hf Hf O O O Hf O O O Hf Hf Hf O Hf O O O Hf Hf O O Hf O O O O O Hf O O O O Lu Lu O Lu O O Lu Lu O O Lu O O O Lu Lu", "tags": "01001011010111000000111110000110010111011001010100001110001000111111111121122112221212221211211211112221111212112222212221212222212112111211211111111111111111111111", "positions_angstrom": [[6.141, 8.973, 7.296], [0.987, 3.345, 12.822], [9.391, 1.949, 9.056], [10.166, 5.298, 6.25], [0.652, 7.633, 9.812], [6.963, 2.756, 8.408], [8.358, 3.224, 9.225], [10.589, 2.646, 16.978], [1.742, 6.793, 5.478], [4.064, 8.711, 10.463], [8.683, 5.002, 6.856], [8.826, 0.297, 11.1], [1.134, 5.337, 16.502], [6.35, 2.129, 14.192], [5.403, 3.307, 6.451], [3.148, 7.397, 7.655], [1.824, 9.548, 7.979], [3.17, 6.574, 6.25], [3.683, 3.306, 8.428], [4.172, 9.455, 9.045], [4.744, 7.257, 10.272], [5.366, 3.352, 14.559], [9.012, 7.102, 11.11], [3.746, 3.189, 10.036], [2.612, 8.503, 11.007], [0.199, 6.823, 6.0], [8.494, 9.266, 6.572], [4.538, 7.1, 5.522], [6.724, 8.22, 5.001], [4.623, 9.884, 11.586], [4.728, 1.988, 10.582], [7.877, 6.436, 6.634], [0.592, 8.653, 8.566], [2.269, 2.821, 10.613], [10.077, 9.801, 9.049], [9.035, 0.421, 9.494], [0.077, 7.472, 11.316], [9.831, 10.438, 12.305], [7.638, 0.006, 8.81], [7.585, 6.634, 11.696], [7.862, 4.837, 15.807], [3.407, 5.007, 6.502], [8.854, 4.558, 8.429], [10.603, 8.977, 12.109], [5.357, 8.448, 5.939], [0.864, 6.412, 12.219], [4.016, 9.436, 6.281], [3.1, 1.316, 12.515], [8.147, 7.855, 5.79], [7.968, 3.675, 6.17], [6.979, 1.038, 6.463], [7.304, 10.127, 7.284], [4.627, 1.014, 11.864], [5.295, 5.779, 9.924], [5.549, 2.721, 17.482], [4.506, 4.257, 7.417], [0.11, 7.644, 7.402], [5.345, 5.358, 8.331], [6.715, 7.828, 12.283], [3.329, 9.028, 7.729], [9.567, 7.525, 5.022], [6.842, 2.643, 6.798], [8.386, 3.472, 10.801], [0.377, 3.982, 16.073], [7.911, 8.81, 16.712], [5.41, 1.276, 16.748], [4.285, 4.638, 10.605], [7.689, 2.91, 13.716], [7.954, 5.497, 12.86], [1.712, 2.186, 12.014], [10.584, 6.55, 16.605], [6.669, 6.93, 15.074], [10.703, 3.49, 23.967], [3.567, 8.998, 18.74], [2.014, 0.037, 18.457], [10.701, 10.18, 22.442], [5.452, 9.062, 22.155], [5.438, 8.188, 18.425], [10.682, 9.381, 18.738], [5.451, 6.34, 21.956], [5.452, 3.81, 22.146], [7.2, 3.49, 23.965], [3.623, 2.426, 19.643], [8.951, 9.065, 22.149], [5.476, 6.532, 19.775], [7.201, 4.928, 22.436], [10.704, 6.296, 23.907], [10.699, 1.046, 23.919], [9.01, 0.154, 18.227], [1.95, 9.06, 22.15], [1.583, 2.331, 17.637], [3.013, 9.036, 16.692], [1.951, 7.588, 23.539], [2.096, 5.807, 15.25], [2.045, 0.457, 16.421], [8.952, 3.815, 22.153], [3.629, 5.029, 20.196], [3.797, 10.329, 20.263], [9.214, 8.201, 19.132], [9.272, 10.011, 15.703], [5.459, 1.089, 21.958], [8.951, 6.342, 21.953], [3.698, 8.736, 23.969], [10.736, 2.519, 20.087], [5.739, 0.191, 17.918], [7.313, 2.565, 19.632], [8.487, 6.877, 16.149], [1.951, 2.341, 23.544], [7.277, 9.15, 18.728], [5.451, 7.589, 23.542], [1.612, 7.962, 18.886], [7.254, -0.035, 20.263], [10.704, 4.926, 22.436], [3.702, 6.293, 23.911], [1.956, 6.337, 21.953], [10.7, 8.737, 23.966], [3.701, 10.174, 22.441], [8.995, 1.552, 19.766], [7.201, 6.296, 23.91], [7.202, 8.738, 23.968], [8.952, 1.095, 21.958], [1.88, 1.496, 19.903], [1.953, 3.808, 22.149], [10.729, -0.018, 20.366], [3.703, 3.487, 23.966], [3.702, 4.926, 22.436], [8.951, 7.592, 23.538], [5.453, 2.342, 23.54], [3.704, 1.045, 23.91], [8.774, 6.417, 19.901], [1.948, 1.088, 21.961], [7.114, 7.69, 20.165], [3.909, 1.161, 16.157], [7.202, 10.18, 22.443], [6.567, 4.98, 14.338], [2.055, 5.249, 17.862], [0.4, 9.467, 16.747], [8.952, 2.342, 23.544], [8.242, 6.086, 17.978], [10.649, 5.568, 20.24], [7.206, 1.048, 23.918], [10.473, 1.352, 15.982], [3.68, 7.497, 20.069], [2.014, 6.237, 19.832], [6.523, 1.137, 15.497], [9.284, 2.872, 17.898], [9.637, 8.209, 14.92], [0.708, 0.878, 11.952], [1.495, 8.049, 15.507], [5.524, 1.39, 19.839], [6.778, 5.785, 10.537], [7.309, 4.088, 18.044], [1.594, 10.107, 14.62], [3.05, 7.93, 13.747], [3.795, 3.938, 18.235], [5.323, 7.857, 13.82], [7.208, 5.147, 20.256], [5.745, 1.207, 12.979], [9.25, 3.764, 12.619], [4.849, 5.871, 13.438], [5.427, 5.27, 18.2], [9.174, 0.179, 13.718], [2.686, 5.875, 13.241], [2.239, 9.657, 12.718]]}, "run_times": ["melt and quench of 2 cells with the learned potential PET-MAD, 64 runs (164 atoms): 2,737 to 4,659 s each on 4 vCPUs (AMD EPYC, Intel Xeon).", "r²SCAN relaxation, 128 runs (164 atoms): 130 to 1,307 s each on 16 vCPUs (AMD EPYC, Intel Xeon).", "HSE06 single point, 4 runs (164 atoms): 473 to 563 s each on 16 vCPUs (AMD EPYC)."]}